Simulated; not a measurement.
{"formula": "La3AlS6", "space_group": "Cmc2_1", "property": "relaxed structure and formation energy", "method": {"name": "r²SCAN+rVV10", "program": "dft", "known_error": "On compounds with a large volume per atom in our tests, it missed measured formation enthalpies by 0.06 eV per atom and volumes by 1.7% on average. Its competing phases and elements may have used any of our builds. Put on one zero, their energies agreed within 0.13 meV per atom in nine of ten, but about one magnetic run in fifty ended in another state."}, "notes": ["A learned potential took the relaxation's first steps, and DFT finished it. No distortion of lower symmetry was looked for, except any that an order of spins or orbitals brings, so the crystal may be unstable against one.", "The hull is built from a list of measured and predicted phases of these elements, in the same method. Most of those were relaxed by a learned potential and then loosely by DFT, which in a few left the potential's cell as it was.", "A label such as La1 counts that element's sites, in the structure's order.", "The formation energy is relative to double hcp La, fcc Al and orthorhombic S₈.", "Our list of phases has no other structure of this formula, so none was compared.", "The gap in r²SCAN+rVV10 is typically 20 to 30% too narrow, by our tests."], "structure": {"cell": {"a": 11.137, "b": 13.865, "c": 6.699}, "sites": [["La", "4a", 0, 0.1043, 0], ["La", "8b", 0.1857, 0.3983, 0.07], ["Al", "4a", 0, 0.3037, 0.6166], ["S", "4a", 0, 0.2841, 0.2827], ["S", "4a", 0, 0.4567, 0.744], ["S", "8b", 0.1596, 0.2391, 0.7747], ["S", "8b", 0.1606, 0.0219, 0.2862]], "relaxed_in": "r²SCAN+rVV10", "before_relaxation": {"source": "a calculated one from the Open Quantum Materials Database", "space_group": "Cmc2_1", "cell": {"a": 11.167, "b": 13.942, "c": 6.708}, "sites": [["La", "4a", 0, 0.1041, 0], ["La", "8b", 0.1861, 0.3979, 0.0678], ["Al", "4a", 0, 0.3041, 0.6166], ["S", "4a", 0, 0.2857, 0.2807], ["S", "4a", 0, 0.4566, 0.745], ["S", "8b", 0.1593, 0.2386, 0.7752], ["S", "8b", 0.1605, 0.0201, 0.2854]]}}, "values": {"formation_energy_eV_per_atom": -2.232, "energy_above_hull_meV_per_atom": 18, "cohesive_energy_eV_per_atom": 5.72, "band_gap_eV": 2.51, "gap_is_direct": true, "least_direct_gap_eV": 2.51, "density_g_per_cm3": 4.08, "volume_Å3_per_atom": 25.86, "magnetic_order": "none", "dimensions_of_bonding": 3, "is_polar": true, "nearest_neighbours_Å": {"Al–S": 2.25, "La–S": 2.79}, "neighbours": {"La1 and La2": "7 S at 2.79 to 3.13 Å", "Al": "4 S (3 at 2.25 and 1 at 2.29 Å) [AlS₄ tetrahedron, angles 101 to 119°]", "S1 and S3": "1 Al at 2.25 Å and 3 La at 2.91 to 3.13 Å", "S2": "1 Al at 2.29 Å and 4 La at 3.11 Å", "S4": "4 La at 2.79 to 2.88 Å"}, "shortest_distances_of_other_pairs_Å": {"La–Al": 3.77}, "lowest_mixture_of_other_formulas": [{"formula": "La9Al5S21", "space_group": "R3", "share_of_atoms": 0.7, "formation_energy_eV_per_atom": -2.127, "structure_is_from": "the Materials Project"}, {"formula": "La2S3", "space_group": "Pnma", "share_of_atoms": 0.3, "formation_energy_eV_per_atom": -2.538, "structure_is_from": "the Materials Project"}], "energy_above_that_mixture_meV_per_atom": 18}, "notes_on_the_results": {"notes": ["Through its 7 S, La1 shares edges with 8 La and 1 Al, and corners with 2 La and 1 Al. Through its 7 S, La2 shares a face with 1 La, edges with 5 La and 1 Al, and corners with 5 La and 3 Al. Through its 4 S, Al shares edges with 3 La, and corners with 7 La.", "The relaxed crystal is itself among the listed phases, one from OQMD.", "No moments survive from a start with parallel spins.", "The band gap is direct, at the zone-boundary point k = (0, 1, 0). Here k is in the reciprocal axes of the conventional cell."]}, "run_times": {"relaxation_and_ground_state": ["The learned potential PET-MAD, first guess at the structure, which DFT may not use (20 atoms): 18 s on 4 vCPUs (AMD EPYC).", "r²SCAN+rVV10 single point (20 atoms, 16 k-points, spin-polarised): 29 s on 4 vCPUs (AMD EPYC).", "r²SCAN+rVV10 single point (20 atoms, 90 k-points): 20 s on 16 vCPUs (AMD EPYC).", "r²SCAN+rVV10 relaxation (20 atoms, 16 k-points, 6 steps): 13 s on 16 vCPUs (AMD EPYC).", "r²SCAN+rVV10 single point with band energies, 2 runs (20 atoms, 16 k-points): 15 s (bands at 26 k-points) and 22 s (bands at 47 k-points) on 16 vCPUs (AMD EPYC).", "Together these used 22 vCPU-minutes."]}}